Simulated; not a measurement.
{"formula": "Na3HfF7", "space_group": "Cm", "property": "refractive index and optical absorption", "method": {"name": "r²SCAN by independent particles, moved to HSE06's gap, without excitons, local fields, phonons or spin–orbit coupling", "program": "dft", "known_error": "In our tests on 54 crystals with direct gaps over 1.2 eV, it missed the refractive index measured below the gap by 3% on average, while Abbe numbers were about a quarter too high, and absorption near the edge was often only half the measured."}, "notes": ["The onsets rest on HSE06's gap, which is too narrow in such halides, and leave out excitons, which lower a real edge and so take back part of that error. In our tests on five, that gap lay from 1.5 eV under the measured edge of absorption to 0.3 above it.", "The remaining notes are on the crystal's structure and ground state.", "The gap of a halide in r²SCAN is typically 25 to 35% too narrow, by our tests."], "values": {"refractive_index_at_long_wavelengths": 1.41, "electronic_permittivity": 1.98, "refractive_index_at_589_nm": 1.41, "birefringence_at_long_wavelengths": 0.005, "birefringence_at_589_nm": 0.005, "abbe_number": 93, "onset_of_direct_absorption_at_1_per_μm_eV": 9.02, "onset_above_band_gap_eV": 0.5, "onset_of_direct_absorption_at_10_per_μm_eV": 9.49, "direct_absorption_at_589_nm_per_μm": 0, "efficiency_of_an_ideal_solar_cell_0.5_μm_thick_by_direct_absorption_percent": 0.0}, "structure": {"cell": {"a": 7.568, "b": 7.704, "c": 6.193, "beta": 124.07}, "sites": [["Na", "2a", 0, 0, 0], ["Na", "4b", 0.0234, 0.2692, 0.5591], ["Hf", "2a", 0.469, 0, 0.0208], ["F", "2a", 0.1396, 0, 0.7593], ["F", "2a", 0.3607, 0, 0.2621], ["F", "2a", 0.662, 0, 0.8855], ["F", "4b", 0.1724, 0.3252, 0.2989], ["F", "4b", 0.3912, 0.2311, 0.8203]], "relaxed_in": "r²SCAN", "starting_structure": "a calculated one from the Materials Project"}, "ground_state": {"method": "r²SCAN", "program": "dft", "energy_above_hull_meV_per_atom": 15, "magnetic_order": "none"}, "notes_on_the_results": {"notes": ["Every transition is moved up by 1.40 eV, which makes the least direct gap 8.65 eV, as in HSE06. The band gap in HSE06 is 8.52 eV, and without phonons nothing is absorbed between the two.", "The transition across r²SCAN's least direct gap, at Γ, is weak: its Kane energy 2|p|²/m is 0.49 eV, as a mean over polarisations. That is summed over the 2 transitions within about 0.03 eV of the lowest. The first transition at that point whose mean Kane energy is 1 eV or more lies 0.47 eV higher.", "Direct absorption that is under 1 per μm, but can still matter in a thick piece, begins at the least direct gap of 8.65 eV.", "Some polarisation reaches 1 per μm at 8.74 eV, and at 9.18 eV all of them do, a spread of 0.45 eV. The first polarisation lies at 45° from c and the last at 24° from c, 70° apart.", "Up to 16 eV, the mean ε₂, smoothed by 0.1 eV, has peaks of 2.1 at 10.7 eV, 2.0 at 12.4 eV and 2.3 at 13.7 eV."]}, "run_times": {"this_property": ["HSE06 single point with band energies (11 atoms, 36 k-points, bands at 4 k-points): 9 s on 16 vCPUs (AMD EPYC).", "r²SCAN single point with independent-particle optics (11 atoms, 120 k-points, 60-point k-mesh for the optics, 94 bands, k·p interpolation between the k-points): 38 s on 4 vCPUs (AMD EPYC).", "r²SCAN single point with independent-particle optics (11 atoms, 120 k-points, 1 k-point for the optics, 30 empty bands): 26 s on 4 vCPUs (Intel Xeon).", "Together these used 6.7 vCPU-minutes."]}}